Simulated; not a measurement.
{"formula": "Mg2P2Se6", "space_group": "R-3", "property": "one free layer's structure and bands, and the energy to peel it off the crystal", "method": {"name": "r²SCAN+rVV10, with HSE06 for the gap that is marked so", "program": "dft", "known_error": "In our tests its exfoliation energies lay within the wide scatter of measurements for three crystals and 35% under the one measurement for a fourth, the gaps of 11 monolayers were on average a fifth narrower than tunnelling spectra give on a substrate (which itself narrows them), and the ionisation energies of three dichalcogenides were within 0.15 eV of the usual values on a substrate, so that with the narrow gaps their affinities came out 0.4 to 0.6 eV too large, while wide-gap BN's ionisation energy was 1.5 eV too small. Those tests were all without HSE06."}, "notes": ["The layer's values leave out spin–orbit coupling.", "The shortest contact between the crystal's layers is Se–Se.", "The layer was relaxed with about 14 Å of vacuum between its images, keeping its symmetry, and wasn't tested for distortions or unstable vibrations. Its cell is converged to about 0.3% by its stress, with any steps made between relaxations in fixed cells.", "The space group and the ground state are the bulk crystal's, as are the sizes of the errors in the later notes, though their warnings about the method hold for the layer too.", "The remaining notes are on the crystal's structure and ground state.", "The gap in r²SCAN+rVV10 is typically 20 to 30% too narrow, by our tests."], "caution": "Some of these results are doubtful; see the notes after them.", "structure": {"free_layer": {"layer_group_in_its_standard_setting": "p-31m", "cell": {"a": 6.394, "b": 6.394, "gamma": 120.0}, "columns": ["element", "x", "y", "height_Å"], "atoms": [["Mg", 0.3333, 0.6667, 0.0], ["Mg", 0.6667, 0.3333, 0.0], ["P", 0.0, 0.0, -1.109], ["P", 0.0, 0.0, 1.109], ["Se", 0.0, 0.6704, -1.714], ["Se", 0.3296, 0.3296, -1.714], ["Se", 0.6704, 0.0, -1.714], ["Se", 0.0, 0.3296, 1.714], ["Se", 0.3296, 0.0, 1.714], ["Se", 0.6704, 0.6704, 1.714]], "relaxed_in": "r²SCAN+rVV10"}, "bulk_crystal": {"cell": {"a": 6.394, "c": 20.234}, "sites": [["Mg", "6c", 0, 0, 0.1677], ["P", "6c", 0, 0, 0.4451], ["Se", "18f", 0.0016, 0.3384, 0.2514]], "relaxed_in": "r²SCAN+rVV10", "starting_structure": "a measured one from the Crystallography Open Database"}}, "values": {"exfoliation_energy_meV_per_Å2": 15.2, "exfoliation_energy_meV_per_atom": 54, "layer_band_gap_eV": 2.46, "layer_gap_is_direct": true, "layer_valence_top_at": "K", "layer_conduction_bottom_at": "K", "layer_band_gap_hse06_eV": 3.02, "layer_ionisation_energy_eV": 6.26, "layer_electron_affinity_eV": 3.8, "layer_magnetic_order": "none", "layer_thickness_between_outermost_nuclei_Å": 3.43, "layer_strain_when_freed_percent": 0.0, "layer_spacing_in_the_crystal_Å": 6.74, "shortest_contact_between_layers_Å": 3.94}, "ground_state": {"method": "r²SCAN+rVV10", "program": "dft", "energy_above_hull_meV_per_atom": 0, "magnetic_order": "none"}, "notes_on_the_results": {"notes": ["Where the edges lie is less sure than the gap, since other valleys may come close.", "In HSE06, by the DFT code, at the same positions and without spin–orbit coupling, the layer's gap is 3.02 eV, direct or nearly so. The crystal's gap in HSE06 is 3.01 eV."]}, "run_times": {"this_property": ["r²SCAN+rVV10 single point, 9 runs (10 atoms): from 9 s to 30 s (both of those: 4×4×4 k-mesh) on 4 vCPUs, summing to 2.5 min.", "r²SCAN+rVV10 relaxation in a fixed cell, 2 runs (10 atoms, 16 k-points, cell with vacuum): 29 s (4 steps) and 90 s (6 steps) on 4 vCPUs.", "r²SCAN+rVV10 single point with band energies, 2 runs (10 atoms, 16 k-points, cell with vacuum): 39 s (bands at 16 k-points) and 41 s (bands at 18 k-points) on 4 vCPUs (Intel Xeon).", "HSE06 single point with band energies (10 atoms, 32 k-points, bands at 4 k-points, cell with vacuum): 72 s on 32 vCPUs (Intel Xeon).", "HSE06 single point with band energies (10 atoms, 50 k-points, bands at 4 k-points): 68 s on 16 vCPUs (AMD EPYC).", "Together these used 80 vCPU-minutes."]}}